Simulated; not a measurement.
{"formula": "YNiRu2C", "space_group": "P4/mmm", "property": "electric field gradients and quadrupole couplings", "method": {"name": "r²SCAN", "program": "our DFT code", "known_error": "In our tests on 74 crystals, none a known magnet or with a U, 83 quadrupole couplings lay typically 10% from the measured ones, but small ones can be far off, and in four salts with nearly degenerate d orbitals Fe's Mössbauer splittings were mostly 1.6 to 3 times too large."}, "notes": ["The gradients are for atoms at rest. Vzz is the tensor's principal value of largest size. A coupling is the size of eQVzz/h, for the isotope's tabulated quadrupole moment Q (Stone, IAEA, INDC(NDS)-0833, 2021).", "The gradient at Ni is less sure than the known error says. In our repeats of gradients over 0.3 × 10²¹ V/m² that passed our other checks, our DFT code's and VASP's sizes differed by over a quarter at 17 of 48 sites of Ni and 12 of 44 of Ir, against 4% of all others.", "The gradients are those of the magnetic state, whose order, uneven filling of the orbitals or slight distortion can give a site a gradient or an asymmetry that the structure's symmetry forbids. Where it makes a site's atoms differ, the largest is given. An NQR line leaves out the hyperfine field of that order, which would split it.", "The remaining notes are on the crystal's structure and ground state.", "r²SCAN can give a metal moments that are too large, or that the real one lacks, and can choose the wrong order."], "caution": "Some of these results are doubtful; see the notes after them.", "structure": {"cell": {"a": 4.153, "c": 3.929}, "sites": [["Y", "1a", 0, 0, 0], ["Ni", "1c", 0.5, 0.5, 0], ["Ru", "2e", 0, 0.5, 0.5], ["C", "1d", 0.5, 0.5, 0.5]], "relaxed_in": "r²SCAN", "starting_structure": "a calculated one from the Alexandria database"}, "values": {"sites": {"Y": {"Vzz_1e21_V_per_m2": -2.2, "asymmetry": 0.0}, "Ni": {"Vzz_1e21_V_per_m2": 4.16, "asymmetry": 0.0, "Vzz_axis": "along c (towards a neighbouring C)", "isotope": "61Ni", "quadrupole_coupling_size_MHz": 16.3, "highest_NQR_line_MHz": 8.14}, "Ru": {"Vzz_1e21_V_per_m2": 7.48, "asymmetry": 0.42, "isotope": "101Ru", "quadrupole_coupling_size_MHz": 83.2, "highest_NQR_line_MHz": 24.2}, "C": {"Vzz_1e21_V_per_m2": 1.16, "asymmetry": 0.0}}}, "ground_state": {"method": "r²SCAN", "program": "our DFT code", "energy_above_hull_meV_per_atom": 72, "magnetic_order": "ferromagnetic"}, "notes_on_the_results": {"notes": ["By Löwdin's projections, Ni's d orbitals hold 8.77 electrons, and dxy + dx²−y² − (dxz + dyz)/2 − dz² is +0.36, with z along the axis of Vzz. These counts move charge from anions to cations, so they compare only between sites with like neighbours, and to about 0.03 electron. A positive imbalance makes Vzz more positive, but uneven p orbitals, which aren't counted, often outweigh it.", "At Y, Ru and C, a coarser mesh of k-points may change the gradient by up to a quarter, or by 0.04 × 10²¹ V/m² where it is small."]}, "run_times": {"this_property": ["Our DFT code, r²SCAN single point with electric field gradients (5 atoms, 5,488 k-points, spin-polarised): 22 s on 16 vCPUs (AMD EPYC).", "Our DFT code, r²SCAN single point with electric field gradients (5 atoms, 2,662 k-points, spin-polarised): 59 s on 4 vCPUs (Intel Xeon).", "Our DFT code, r²SCAN single point (5 atoms, 1,458 k-points, spin-polarised): 40 s on 4 vCPUs (AMD EPYC).", "Together these used 12 vCPU-minutes."]}}